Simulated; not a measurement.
{"formula": "HfCo7", "space_group": "P4/mmm", "property": "magnetocrystalline anisotropy and orbital moments", "method": {"name": "r²SCAN with spin–orbit coupling, in the projected form, by second variation, summed by tetrahedra, without the spins' canting", "program": "dft", "known_error": "On 20 ferromagnetic metals in our tests, given their measured structures and orders, it had the measured easy direction for 16 and the anisotropy constant within a factor of two for 10, but another order can reverse its sign. r²SCAN has no unique form for spins that can tilt. On 60 random magnets with small cells, in the DFT code but with smearing, older PAW data and coarser k-meshes, the spin–orbit part in its multicollinear form, which we trust less, differed from the projected form's by a median of 21%, and had the other sign for 6."}, "notes": ["The anisotropy field is 2K/M, the magnetic hardness is √(K/μ₀M²), and the bound on the energy product is for a coercivity as large as that field.", "The anisotropy is for 0 K, and includes the dipolar energy. We haven't tested the orbital moments against measurements.", "An element's sites are numbered as they come in the structure.", "The remaining notes are on the crystal's structure and ground state.", "r²SCAN puts the magnetic metals Cr, Fe and Co too low in energy beside many of their compounds, so one that has been made can seem unstable, most of all where that element is among its competing phases.", "r²SCAN can give a metal moments that are too large, or that the real one lacks, and can choose the wrong order."], "caution": "Some of these results are doubtful; see the notes after them.", "values": {"anisotropy_constant_MJ_per_m3": 0.19, "anisotropy_energy_meV_per_magnetic_atom": 0.016, "easy_axis": "c", "direction_is_clear_of_the_k_point_error": true, "anisotropy_field_T": 0.38, "magnetic_hardness_parameter": 0.39, "bound_on_the_energy_product_kJ_per_m3": 273, "spin_magnetisation_T": 1.28, "orbital_moments_μB": {"spins along c": {"Hf": -0.03, "Co1": 0.075, "Co2": 0.072, "Co3": 0.071}, "spins along a": {"Hf": -0.027, "Co1": 0.077, "Co2": 0.072, "Co3": 0.074}}}, "measured": ["Measured on HfCo7 (orthorhombic): magnetic anisotropy constant 1.6 MJ/m³.", "Measured on HfCo7 (orthorhombic): saturation magnetisation 1.08 T."], "structure": {"cell": {"a": 5.158, "c": 3.57}, "sites": [["Hf", "1a", 0, 0, 0], ["Co", "1c", 0.5, 0.5, 0], ["Co", "2f", 0, 0.5, 0], ["Co", "4k", 0.2664, 0.2664, 0.5]], "relaxed_in": "r²SCAN", "starting_structure": "a calculated one from the Alexandria database"}, "ground_state": {"method": "r²SCAN", "program": "dft", "energy_above_hull_meV_per_atom": 126, "magnetic_order": "ferromagnetic"}, "notes_on_the_results": {"notes": ["Spin–orbit coupling is added to the collinear state by second variation. In r²SCAN the spin moments within atomic spheres are Hf −0.31, Co1 2.05, Co2 1.65, Co3 1.62 μB. The magnetic atoms are taken to be those of Co1, Co2 and Co3.", "The easy axis is c. Spins at right angles to it, along a, cost 0.0164 meV per magnetic atom more, so K = 0.194 MJ/m³, to within about 0.053 from the k-points and how they are summed.", "In meV per magnetic atom, the energy along a less that along c is made of +0.0044 from spin–orbit coupling in second variation with smearing, +0.0071 from removing the smearing and +0.0050 from the dipolar fields between the atoms (without a sample's shape). Half the change in each element's spin–orbit energy is Hf +0.0235, Co −0.0137. That splits what two elements cause together equally between them, and would add up to the first part if second order were exact. Here the shares add up to +0.0098, which is far from it, so they are at best a rough guide to which element causes the anisotropy.", "Orbital moments are means over a site's atoms, projected on orthogonalised (Löwdin) atomic orbitals, in second variation, and positive where parallel to the atom's spin.", "The elements' parts add up to far more than the first part, as second order isn't enough, so second variation may be far off a self-consistent result.", "The dipolar part is summed over the spin density of the run without spin–orbit coupling. It leaves out each atom's field on itself, taking an atom to be all the points that lie nearest to it.", "In its projected form, r²SCAN sees the spin density only along the direction that is being tested, so a tilt of the spins away from that direction has no exchange field. Symmetry lets the spins cant when they lie along some of these directions. The projected form leaves out the energy of that canting, which can exceed the whole anisotropy, and reverse its sign.", "By the DFT code's own check, second variation's spin–orbit part may be off even in sign, through terms of higher order in the coupling or too coarse a k-mesh.", "The finest k-mesh has 3,456 points. The directions' energies are summed on it by tetrahedra, which have no smearing but converge more slowly with the k-mesh. The density, the spin and orbital moments and the elements' shares have a Gaussian smearing of 0.1 eV. The PAW data and the cutoff, of 561 eV, are the defaults of the DFT code."]}, "run_times": {"this_property": ["r²SCAN single point (8 atoms, 432 k-points, spin-polarised): 44 s on 4 vCPUs (Intel Xeon).", "NumPy and SciPy, dipolar sum over the spin density: 6 s on 4 vCPUs (Intel Xeon).", "r²SCAN single point with force-theorem magnetic anisotropy, continued from the converged state (8 atoms, 432 k-points, 3,456-point k-mesh for the non-self-consistent bands, spin-polarised): 5.7 min on 4 vCPUs (Intel Xeon).", "Together these used 26 vCPU-minutes."]}}